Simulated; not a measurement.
{"formula": "MgP2O6", "space_group": "C2/c", "property": "large polarons", "method": {"name": "r²SCAN, by Fröhlich's model and Feynman's solution of it, from the band masses, the Born charges and the vibrations at Γ", "program": "dft", "known_error": "In our tests on six simple semiconductors and halides, the electrons' coupling lay within 20% of the value that follows from measurements in five (listed by Devreese, arXiv:cond-mat/0004497) and was half of it in CuCl (whose measured phonon we took from memory), and holes, edges of d or f bands and compounds of Pb, Bi or Po weren't tested."}, "notes": ["Masses are in electron masses, at the polar phonons' energy from each band edge, and α is the Fröhlich coupling. The model leaves out short-range forces, which can trap a carrier whatever its α.", "Here k is in the reciprocal vectors of the cell that is given.", "The remaining notes are on the crystal's structure and ground state.", "The gap in r²SCAN is typically 20 to 30% too narrow, by our tests."], "values": {"electron_frohlich_coupling": 2.1, "electron_polaron_binding_meV": 178, "electron_polaron_mass_m_e": 0.79, "hole_frohlich_coupling": 6.83, "hole_polaron_binding_meV": null, "hole_polaron_mass_m_e": null, "mean_longitudinal_polar_phonon_meV": 82}, "structure": {"cell": {"a": 11.749, "b": 8.261, "c": 9.982, "beta": 119.04}, "sites": [["Mg", "4c", 0.25, 0.25, 0], ["Mg", "4e", 0, 0.5526, 0.25], ["P", "8f", 0.0088, 0.2383, 0.4768], ["P", "8f", 0.1972, 0.0096, 0.6967], ["O", "8f", 0.0289, 0.3809, 0.4033], ["O", "8f", 0.0493, 0.2588, 0.9185], ["O", "8f", 0.0759, 0.1072, 0.1517], ["O", "8f", 0.1444, 0.146, 0.5665], ["O", "8f", 0.2016, 0.4191, 0.8246], ["O", "8f", 0.2333, 0.0795, 0.8474]], "relaxed_in": "r²SCAN", "starting_structure": "a calculated one from the Materials Project"}, "ground_state": {"method": "r²SCAN", "program": "dft", "energy_above_hull_meV_per_atom": 0, "magnetic_order": "none"}, "notes_on_the_results": {"notes": ["ε∞ is 2.47 and ε₀ is 5.38, and 1/ε∞ − 1/ε₀, as a mean over directions, is 0.219. The longitudinal polar modes that screen most lie between 44 and 169 meV. One mean stands for them only roughly.", "Electrons, at Γ: the conductivity mass is 0.52, and α uses ⟨√m⟩² = 0.52. Summed over the polar modes, α is 2.10, and with a mean phonon of 82 meV the length √(ħ/2mω) is 9.5 Å. The polaron is bound by 178 meV, and its mass is 0.79.", "Holes, at a point near k = (0, 0.73, 0): the conductivity mass is 5.1, and α uses ⟨√m⟩² = 5.4. Summed over the polar modes, α is 6.83, and with a mean phonon of 83 meV the length √(ħ/2mω) is 2.9 Å. The polaron is bound by 653 meV, and its mass is 110. With the band's anisotropy, the coupling adds to the polaron's mass, to first order, as α = 9.17 would in a round band. By direction and band, the masses run from about 1.8 to 15 or more, so one mass stands for them only roughly. The polaron's binding and mass count as no value, since so strongly coupled a carrier may well trap itself and hop, which a large polaron's model doesn't describe. Many carriers would lie further from the edge than the band was followed, so the conductivity mass and the polaron's mass are rough.", "Each band within 0.12 eV of an edge is calculated out to 0.4 Å⁻¹ from it, and interpolated smoothly between the calculated directions. The conductivity mass is from the carriers' mean squared speed in those bands, by Boltzmann's weights. Their kT is set to two fifths of the phonons' energy, so that a parabolic band's current would be carried at that energy.", "For the coupling and the range of masses, a band is taken as a parabola in each direction, which understates α and the polaron's mass where it flattens further out. Where it doesn't reach the phonons' energy, the parabola is fitted where it comes nearest to that, and is rough. In the coupling, a split-off band counts by its Boltzmann factor at 300 K, or is left out if it's over 0.04 eV away and flat in some direction. A polaron's mass is the conductivity mass times the factor that Feynman's whole solution gives for the ellipsoid that best fits its band."]}, "run_times": {"this_property": ["r²SCAN DFPT Γ-point phonons, permittivity and Born charges with their ground state (36 atoms, 30 k-points, further k-points of its own for the field's response): 94 s on 16 vCPUs (AMD EPYC).", "r²SCAN single point with band energies, 2 runs (36 atoms, 30 k-points): 29 s (bands at 105 k-points) and 41 s (bands at 197 k-points) on 16 vCPUs (AMD EPYC).", "r²SCAN single point with band energies (36 atoms, 30 k-points, bands at 1 k-point): 16 s on 4 vCPUs (AMD EPYC).", "Together these used 45 vCPU-minutes."]}}